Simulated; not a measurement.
{"formula": "LaGaAl2", "space_group": "Cmcm", "property": "optical response and colour of a metal", "method": {"name": "r²SCAN", "program": "dft", "known_error": "In our tests on 21 metals, its reflectance near 633 nm missed the measured one by 4 percentage points in the median, but by 19 to 28 in copper, TiN and AuAl₂, and in an earlier test by 38 in VN."}, "notes": ["The spectrum is that of independent particles, without local fields or spin–orbit coupling. The free electrons' damping isn't calculated, but taken as 0.1 eV. The transitions between bands are smeared by 0.1 eV, and their lifetimes, which would smooth peaks and dips, are left out.", "A reflectance is a flat surface's at normal incidence, and the colour is that of its mirror reflection in daylight. They and ε are means over polarisations. The film is free-standing and has that mean ε, and the sunlight is AM1.5G. The sphere is far smaller than the wavelength, and a value for a range is a mean over photon energy.", "r²SCAN misplaces the f levels of La, so the transitions from or to them are unreliable.", "The lowest plasmon is taken as the first energy at which ε₁ rises through zero with an ε₂ under 2, or under 5 if that zero is sharp. The strongest peak of energy loss can lie far higher. Over 8 eV ε₁ often grazes zero, so the plasmon can be many eV wide, and another zero could have counted. Its energy hasn't been tested against measurement."], "values": {"unscreened_plasma_energy_of_free_electrons_eV": 3.69, "least_unscreened_plasma_energy_over_polarisations_eV": 2.76, "polarisation_of_plasmon_and_onset": "along c", "lowest_plasmon_eV": 13.35, "interband_onset_eV": null, "reflectance_percent": {"450 nm": 61, "550 nm": 63, "633 nm": 65, "650 nm": 65}, "permittivity_at_633_nm": {"ε1": -8.1, "ε2": 31}, "interband_ε2": {"0.5 eV": 35, "0.75 eV": 34, "1 eV": 40, "1.25 eV": 37, "1.5 eV": 41, "2 eV": 29, "3 eV": 13, "5 eV": 9.9}, "plasmonic_quality_−ε1/ε2_at_633_nm": 0.26, "colour_CIELAB": {"L*": 84, "a*": 1, "b*": 2, "C*": 2}, "sunlight_absorbed_by_an_opaque_piece_percent": 38, "daylight_through_a_10_nm_film_percent": 18, "width_of_hyperbolic_range_eV": 0.0, "absorption_of_a_small_sphere_in_water_um2_per_um3": {"400 to 700 nm": 13, "700 to 1350 nm": 3.4}, "mean_interband_ε2_from_800_to_2500_nm": 37}, "structure": {"cell": {"a": 6.685, "b": 11.667, "c": 4.537}, "sites": [["La", "4c", 0, 0.1684, 0.25], ["Ga", "4c", 0, 0.6386, 0.25], ["Al", "8g", 0.2038, 0.4346, 0.25]], "relaxed_in": "r²SCAN", "starting_structure": "a calculated one from the Open Quantum Materials Database"}, "ground_state": {"method": "r²SCAN", "program": "dft", "energy_above_hull_meV_per_atom": 31, "magnetic_order": "none"}, "notes_on_the_results": {"notes": ["The free electrons' plasma energy is 3.69 eV (2.8 along a, 2.8 along b and 5.0 along c). The plasmon is given for light polarised along c, where the crystal conducts best. That polarisation's ε₁ first rises through zero at 1.10 eV, but with an ε₂ of 37 that is too damped to count as a plasmon. The lowest zero that is sharp, or has little loss, is the plasmon at 13.35 eV.", "Up to 8 eV, the mean ε₂ of the transitions between bands has a local peak of 41 at 1.5 eV. For light polarised along c, the ε₂ of the transitions between bands is already over 1 at 0.3 eV, the lowest energy that is looked at, so no onset is given. A clear window, in which it stays under 1 just above the plasmon, is looked for only where the plasmon lies under 5 eV.", "At 633 nm, by axis, ε is −1.9 + 30i along a, −2.4 + 29i along b and −20 + 35i along c. Depending on the polarisation, it reflects 61% along a, 61% along b and 73% along c, a contrast of 12 points.", "The absorption of a small sphere of it in water has no strong, clear peak between 0.5 and 5 eV, but rises to 55 μm² per μm³ by 5 eV. The sphere's plasmon needs ε₁ near −3.5 and a small ε₂.", "From 0.39 eV to 1.09 eV, ε₁ is negative for one polarisation and positive for another, and that is the widest of several such stretches. But to count as hyperbolic it has to be larger in size than ε₂ in both, and no such range is 0.05 eV wide. Within that stretch it comes nearest at 0.73 eV, where ε is 21 + 34i along a, 22 + 41i along b and −23 + 36i along c."]}, "run_times": {"this_property": ["r²SCAN single point with independent-particle optics (8 atoms, 320 k-points, 160-point k-mesh for the optics, 106 bands, k·p interpolation between the k-points): 54 s on 4 vCPUs (Intel Xeon)."]}}